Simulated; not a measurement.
{"formula": "K3Sc3ZrSe8", "space_group": "R-3m", "property": "relaxed structure and formation energy", "method": {"name": "r²SCAN+rVV10", "program": "dft"}, "notes": ["A learned potential took the relaxation's first steps, and DFT finished it. No distortion of lower symmetry was looked for, except any that an order of spins or orbitals brings, so the crystal may be unstable against one.", "The hull is built from a list of measured and predicted phases of these elements, in the same method. Most of those were relaxed by a learned potential and then loosely by DFT, which in a few left the potential's cell as it was.", "In our tests the cohesive energies of 22 transition metals missed by 0.4 eV per atom on average, and a compound carries its elements' errors in proportion.", "A label such as Se1 counts that element's sites, in the structure's order.", "The formation energy is relative to bcc K, hcp Sc (ferromagnetic in r²SCAN+rVV10, unlike the real metal; the moments lower that metal by about 40 meV per Sc atom), ω-Zr (lower in r²SCAN+rVV10 than its usual form) and trigonal Se.", "Our list of phases has no other structure of this formula, so none was compared.", "The gap in r²SCAN+rVV10 is typically 20 to 30% too narrow, by our tests."], "values": {"formation_energy_eV_per_atom": -1.836, "energy_above_hull_meV_per_atom": 1, "cohesive_energy_eV_per_atom": 4.7, "band_gap_eV": 1.35, "gap_is_direct": true, "least_direct_gap_eV": 1.35, "density_g_per_cm3": 3.99, "volume_Å3_per_atom": 27.03, "magnetic_order": "none", "dimensions_of_bonding": 3, "is_polar": false, "nearest_neighbours_Å": {"Sc–Se": 2.71, "Zr–Se": 2.71, "K–Se": 3.23}, "neighbours": {"K": "6 Se (4 at 3.23 and 2 at 3.24 Å)", "Sc": "6 Se (2 at 2.71 and 4 at 2.72 Å) [ScSe₆ octahedron]", "Zr": "6 Se at 2.71 Å [ZrSe₆ octahedron]", "Se1": "3 Sc at 2.71 Å and 3 K at 3.24 Å", "Se2": "1 Zr at 2.71 Å, 2 Sc at 2.72 Å and 2 K at 3.23 Å"}, "shortest_distances_of_other_pairs_Å": {"K–K": 3.91, "Sc–Sc": 3.91, "Sc–Zr": 3.91}, "lowest_mixture_of_other_formulas": [{"formula": "K2Sc2ZrSe6", "space_group": "C2/m", "share_of_atoms": 0.733, "formation_energy_eV_per_atom": -1.817, "structure_is_from": "Alexandria"}, {"formula": "KScSe2", "space_group": "R-3m", "share_of_atoms": 0.267, "formation_energy_eV_per_atom": -1.891, "structure_is_by_analogy": true}], "energy_above_that_mixture_meV_per_atom": 1}, "structure": {"cell": {"a": 7.825, "c": 22.935}, "sites": [["K", "9d", 0.5, 0, 0.5], ["Sc", "9e", 0.5, 0, 0], ["Zr", "3a", 0, 0, 0], ["Se", "6c", 0, 0, 0.2679], ["Se", "18h", 0.1666, 0.8334, 0.0657]], "relaxed_in": "r²SCAN+rVV10", "before_relaxation": {"source": "a calculated one from the Alexandria database", "space_group": "R-3m", "cell": {"a": 7.886, "c": 23.345}, "sites": [["K", "9d", 0.5, 0, 0.5], ["Sc", "9e", 0.5, 0, 0], ["Zr", "3a", 0, 0, 0], ["Se", "6c", 0, 0, 0.2685], ["Se", "18h", 0.1666, 0.8334, 0.065]]}}, "notes_on_the_results": {"notes": ["Through its 6 Se, Sc shares edges with 4 Sc and 2 Zr. Through its 6 Se, Zr shares edges with 6 Sc. That count leaves out K.", "The relaxed crystal is itself among the listed phases, one from Alexandria.", "No moments survive from a start with parallel spins.", "The band gap is direct, at Γ."], "on_the_method": {"known_error": "On compounds with a large volume per atom in our tests, it missed measured formation enthalpies by 0.06 eV per atom and volumes by 1.7% on average. Its competing phases and elements may have used any of our builds. Put on one zero, their energies agreed within 0.13 meV per atom in nine of ten, but about one magnetic run in fifty ended in another state."}}, "run_times": {"relaxation_and_ground_state": ["The learned potential PET-MAD, first guess at the structure, which DFT may not use (15 atoms): 11 s on 4 vCPUs (AMD EPYC).", "r²SCAN+rVV10 single point, 2 runs (15 atoms): 23 s (25 k-points, spin-polarised) and 26 s (100 k-points) on 4 vCPUs (Intel Xeon).", "r²SCAN+rVV10 relaxation (15 atoms, 25 k-points, 5 steps): 25 s on 4 vCPUs (Intel Xeon).", "r²SCAN+rVV10 single point with band energies (15 atoms, 25 k-points, bands at 38 k-points): 15 s on 16 vCPUs (Intel Xeon).", "r²SCAN+rVV10 single point with band energies (15 atoms, 25 k-points, bands at 10 k-points): 8 s on 4 vCPUs (AMD EPYC).", "Together these used 10 vCPU-minutes."]}}